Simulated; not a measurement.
{"fragment": "Cp", "formula": "C5H5", "abbreviations": {"Cp": "cyclopentadienyl, C5H5"}, "face": "θ-CuAl₂(101)", "about": "Part of a network of reactions for the thermal atomic layer deposition of CuAl2 on itself. The slab was cut from the crystal at rev-vdW-DF2's lattice (a = 6.044, c = 4.870 Å), and is 6.3 Å thick, with its lowest 42% of atoms held and Al and Cu outermost. In rev-vdW-DF2 its surface energy is 20% above that of the lowest face that was tried, (001), at chemical potentials midway between those of the film's equilibria with its two neighbouring solids. In rev-vdW-DF2's tests of this slab with Cl, CO and an adatom, a finer k-mesh than the energies' moved an energy of adsorption by up to 0.03 eV (2.5%), a wider cell (where the site was the same) by 0.01 eV (1.1%), and more held layers by 0.11 eV (10.4%), where the percentages are of those energies' mean size. By rev-vdW-DF2's static energies this ending would take up more Al even at the film's Al-poor limit, so a lone fragment here binds to a face that would probably be partly covered. The film is taken to be this form of the crystal, though it may grow in another, or be amorphous.", "method": "Plane-wave PAW DFT. rev-vdW-DF2 made the structures and vibrations, from starts that learned potentials proposed, and r²SCAN+rVV10, optB88-vdW and RPBE are single points on those structures. optB88-vdW is close kin to rev-vdW-DF2, so their agreement shows little, and RPBE has no dispersion, so it binds large fragments too weakly. A star marks what is adsorbed. Each fragment is alone in its cell on a clean face, where a film that grows is crowded and rough. Energies are electronic, with no zero-point energy unless they say so. The slab is Al48Cu24, with its lowest 30 atoms held, in a cell of 1.41 nm² by 22.5 Å, with a dipole correction. Its k-mesh is 2×2 shifted for structures and 3×3 shifted for energies, which are extrapolated from a Gaussian smearing of 0.2 eV. Each energy had a search for lower electronic states. rev-vdW-DF2's also tested for a magnet, and the other methods have spin only where it found one. Free molecules and solids were relaxed in rev-vdW-DF2 too, in cells and meshes of their own, and each method has one cutoff for them and the slab. Atoms count as bonded within 1.22 times the sum of their covalent radii plus 0.1 Å, and hollows of different stacking aren't told apart. Wavenumbers are with the slab held still, so by the reduced mass the stretch of a bond to one of its atoms is too low, by up to about half where that atom is much the lighter.", "search": "The learned potential PET-MAD relaxed 112 starts, which were made by docking it at random sites. It then tried 96 changes to the lowest. Another learned potential relaxed 144 more starts. DFT relaxed 5 of the proposed structures.", "known_errors": ["Against 9 binding energies of H, O and small molecules on Ru, Rh and Ir, derived from measurements, the mean absolute error was 0.33 eV (29% of the mean size) in rev-vdW-DF2, 0.49 (43%) in r²SCAN+rVV10, 0.33 (29%) in optB88-vdW and 0.29 (25%) in RPBE. In rev-vdW-DF2, all of them were too strong. RPBE's error is mostly that of NH₃ and two alkanes, which it binds too weakly or not at all. In rev-vdW-DF2, 7 differences between them of over 0.2 eV (0.61 on average) were 25% off, and 100% had the right sign. So rev-vdW-DF2 missed our pass mark (0.2 eV and 25%, with differences under 50% off and 85% right in sign). Trends between faces are barely tested. No measured case had a halogen, a precursor or a large ligand, or was on Mo or a compound.", "A random 75 early fragments were searched again, about three times as hard and from another seed. In rev-vdW-DF2 that found a state over 0.1 eV lower (3% of a mean formation energy) in 6 of them, by at most 0.8 eV. The larger ones among them had had about 50 to 65 starts on PET-MAD, where later ones have 112."], "formation_energy_eV": {"reaction": "5 CH4(g) → (Cp)* + 7.5 H2(g)", "rev-vdW-DF2": 5.19, "r²SCAN+rVV10": 5.76, "optB88-vdW": 5.15, "RPBE": 6.59, "range": "1.44 eV, 25% of their mean size (0.61 eV without RPBE)", "signs": "agree"}, "in_rev-vdW-DF2": {"bonded": "C to 1 Al; C to 1 Cu", "bonds_to_the_slab_Å": {"C7–Al(s)": [2.14], "C9–Cu(s)": [2.31]}, "own_bonds_Å": {"C1–C3": 1.42, "C3–C5": 1.4, "C5–C7": 1.44, "C1–C9": 1.42, "C7–C9": 1.45}, "bader_charge_e": -0.61, "bader_charges_e": {"C1": -0.09, "C3": -0.06, "C5": -0.11, "C7": -0.44, "C9": -0.14}, "work_function_eV": {"clean": 4.6, "with_it": 4.35}, "d_band_centre_of_the_bonded_atoms_when_clean_eV": -3.3, "largest_move_of_a_slab_atom_Å": 0.17, "wavenumbers_cm-1": "55 62 89 118 192 277 582 586 723 746 756 801 818 842 878 978 989 1046 1056 1098 1234 1312 1345 1398 1433 3088 3107 3117 3121 3136", "poses_and_their_eV_above_it_on_the_structures_mesh": [["C to 1 Al; C to 1 Cu", 0.0], ["C to 1 Cu; C to 1 Al", 0.0], ["C to 1 Al (×2)", 0.16]], "structure_Å": "C1 0.00 0.00 2.13; H2 0.84 -0.68 2.20; C3 0.07 1.41 2.25; H4 0.98 1.99 2.36; C5 -1.23 1.93 2.21; H6 -1.51 2.97 2.31; C7 -2.15 0.84 2.01; H8 -3.20 0.86 2.30; C9 -1.36 -0.38 1.97; H10 -1.77 -1.38 2.12; Al(s) -2.33 1.35 -0.06; Cu(s) -0.89 -0.92 -0.22"}, "run_times": ["a search for a fragment's poses with the learned potential PET-MAD (82 atoms): 414 s on 16 vCPUs (AMD EPYC).", "relaxations with a learned potential, and not DFT (82 atoms): 21 s on one shared H100.", "rev-vdW-DF2 relaxation of a slab, 6 runs (72 to 82 atoms): 53 to 437 s each on 16 vCPUs (AMD EPYC, Intel Xeon).", "rev-vdW-DF2 single point on a slab, with a search for lower electronic states, 3 runs (72 to 82 atoms): 18 to 276 s each on 16 vCPUs (AMD EPYC, Intel Xeon).", "r²SCAN+rVV10 single point on a slab, with a search for lower electronic states, 2 runs (72 to 82 atoms): 152 to 251 s each on 16 vCPUs (Intel Xeon).", "optB88-vdW single point on a slab, with a search for lower electronic states, 2 runs (72 to 82 atoms): 28 to 43 s each on 16 vCPUs (AMD EPYC).", "RPBE single point on a slab, with a search for lower electronic states, 2 runs (72 to 82 atoms): 21 to 49 s each on 16 vCPUs (AMD EPYC, Intel Xeon).", "rev-vdW-DF2 force constants of an adsorbate by finite differences in the DFT code, 2 runs (82 atoms): 639 to 944 s each on 16 vCPUs (Intel Xeon)."]}